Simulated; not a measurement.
{"series": "ZrO2 with 2 Ge on cation sites, in a cell of 32 formula units, stress-free", "what_changes": "the dopants' arrangement", "about": "These values are gathered from the members' own records, and the series may have further members that aren't given here. A pair of members is compared in the methods that have both. The methods disagree on it if two put it in opposite orders, each by more than any stated margin, and it's otherwise too close to tell if one is within that margin. Signs are counted likewise. A percentage is null where the mean size is within the margin. Agreement between methods doesn't show that they're right.", "quantities": [{"quantity": "the monoclinic (P2₁/c) phase's energy over the polar phase's, in meV per formula unit", "methods_and_checks": ["DFT, from structures that the learned potential PET-MAD proposed. Each semilocal functional has its own relaxations, and any other method is a single point on those of r²SCAN+rVV10. The nearest checks against measurements follow, for r²SCAN+rVV10. The tetragonal phase's energy over the monoclinic's at 0 K, against the heats of that change in hot HfO2 and ZrO2: 28% too high on 2 values (mark 30%); the change is 98% off. This missed our marks. Whether the dopants with which one lab found a high remanent polarisation (Y, La, Sr, Ba, Nd, Sm and Er) favour polar over monoclinic HfO2, at 6.25%, more than those with a low one (Al, Ga, In, Mg, Co and Ni): 42 of 42 pairs go the right way. This met our marks. The order within either group wasn't tested. Which way HfO2's phases move with more Y, Sr, Ba, Mg or Ce, against experiment: 5 of 6 go the right way. This met our marks. The wrong one is Mg's."], "members": [{"member": "in quasi-random arrangement 1", "r²SCAN+rVV10": -28.2, "r²SCAN": -42.4, "PBEsol": -45.9, "LDA": -34.7, "HSE06": -55.8}, {"member": "in quasi-random arrangement 2", "r²SCAN+rVV10": -29.6, "r²SCAN": -44.0, "PBEsol": -46.9, "LDA": -35.9, "HSE06": -57.6}, {"member": "in quasi-random arrangement 3", "r²SCAN+rVV10": -23.5, "r²SCAN": -37.0, "PBEsol": -41.5, "LDA": -30.9, "HSE06": -48.6}, {"member": "filling adjacent cation planes in turn, normal to the polar phase's b axis", "r²SCAN+rVV10": -27.7, "r²SCAN": -42.5, "PBEsol": -45.4, "LDA": -32.9, "HSE06": -55.8}, {"member": "filling adjacent cation planes in turn, normal to the polar phase's c axis", "r²SCAN+rVV10": -29.0, "r²SCAN": -42.7, "PBEsol": -47.0, "LDA": -36.2, "HSE06": -55.3}], "agreement": {"margin": 2.0, "all methods": {"on_each_member's_sign": {"agree": 5, "disagree": 0}, "on_each_pair's_order": {"agree": 3, "disagree": 0, "too_close_to_tell": 7}}, "r²SCAN against r²SCAN+rVV10": {"on_each_member's_sign": {"agree": 5, "disagree": 0}, "on_each_pair's_order": {"agree": 4, "disagree": 0, "too_close_to_tell": 6}, "mean_difference": -14.1, "mean_absolute_difference_as_percent_of_the_mean_size": 51.2, "mean_absolute_difference_in_changes_between_members_as_percent_of_their_mean_size": 24.4}, "PBEsol against r²SCAN+rVV10": {"on_each_member's_sign": {"agree": 5, "disagree": 0}, "on_each_pair's_order": {"agree": 4, "disagree": 0, "too_close_to_tell": 6}, "mean_difference": -17.7, "mean_absolute_difference_as_percent_of_the_mean_size": 64.3, "mean_absolute_difference_in_changes_between_members_as_percent_of_their_mean_size": 12.6}, "LDA against r²SCAN+rVV10": {"on_each_member's_sign": {"agree": 5, "disagree": 0}, "on_each_pair's_order": {"agree": 3, "disagree": 0, "too_close_to_tell": 7}, "mean_difference": -6.52, "mean_absolute_difference_as_percent_of_the_mean_size": 23.6, "mean_absolute_difference_in_changes_between_members_as_percent_of_their_mean_size": 39.3}, "HSE06 against r²SCAN+rVV10": {"on_each_member's_sign": {"agree": 5, "disagree": 0}, "on_each_pair's_order": {"agree": 4, "disagree": 0, "too_close_to_tell": 6}, "mean_difference": -27.0, "mean_absolute_difference_as_percent_of_the_mean_size": 97.9, "mean_absolute_difference_in_changes_between_members_as_percent_of_their_mean_size": 57.0}}}, {"quantity": "the tetragonal (P4₂/nmc) phase's energy over the polar phase's, in meV per formula unit", "methods_and_checks": ["DFT, from structures that the learned potential PET-MAD proposed. Each semilocal functional has its own relaxations, and any other method is a single point on those of r²SCAN+rVV10. The nearest checks against measurements follow, for r²SCAN+rVV10. The tetragonal phase's energy over the monoclinic's at 0 K, against the heats of that change in hot HfO2 and ZrO2: 28% too high on 2 values (mark 30%); the change is 98% off. This missed our marks. Whether the dopants with which one lab found a high remanent polarisation (Y, La, Sr, Ba, Nd, Sm and Er) favour polar over monoclinic HfO2, at 6.25%, more than those with a low one (Al, Ga, In, Mg, Co and Ni): 42 of 42 pairs go the right way. This met our marks. The order within either group wasn't tested. Which way HfO2's phases move with more Y, Sr, Ba, Mg or Ce, against experiment: 5 of 6 go the right way. This met our marks. The wrong one is Mg's."], "members": [{"member": "in quasi-random arrangement 1", "r²SCAN+rVV10": -19.9, "r²SCAN": -14.9, "PBEsol": -15.5, "LDA": -33.2, "HSE06": -13.5}, {"member": "in quasi-random arrangement 2", "r²SCAN+rVV10": 3.7, "r²SCAN": 7.9, "PBEsol": 5.4, "LDA": -8.0, "HSE06": 9.6}, {"member": "in quasi-random arrangement 3", "r²SCAN+rVV10": -26.5, "r²SCAN": -22.0, "PBEsol": -20.8, "LDA": -38.0, "HSE06": -20.9}, {"member": "filling adjacent cation planes in turn, normal to the polar phase's b axis", "r²SCAN+rVV10": -44.7, "r²SCAN": -37.2, "PBEsol": -39.7, "LDA": -62.0, "HSE06": -34.9}, {"member": "filling adjacent cation planes in turn, normal to the polar phase's c axis", "r²SCAN+rVV10": -27.9, "r²SCAN": -21.5, "PBEsol": -22.7, "LDA": -42.1, "HSE06": -19.3}], "agreement": {"margin": 2.0, "all methods": {"on_each_member's_sign": {"agree": 4, "disagree": 1}, "on_each_pair's_order": {"agree": 9, "disagree": 0, "too_close_to_tell": 1}}, "r²SCAN against r²SCAN+rVV10": {"on_each_member's_sign": {"agree": 5, "disagree": 0}, "on_each_pair's_order": {"agree": 9, "disagree": 0, "too_close_to_tell": 1}, "mean_difference": 5.52, "mean_absolute_difference_as_percent_of_the_mean_size": 22.5, "mean_absolute_difference_in_changes_between_members_as_percent_of_their_mean_size": 8.1}, "PBEsol against r²SCAN+rVV10": {"on_each_member's_sign": {"agree": 5, "disagree": 0}, "on_each_pair's_order": {"agree": 9, "disagree": 0, "too_close_to_tell": 1}, "mean_difference": 4.4, "mean_absolute_difference_as_percent_of_the_mean_size": 17.9, "mean_absolute_difference_in_changes_between_members_as_percent_of_their_mean_size": 8.4}, "LDA against r²SCAN+rVV10": {"on_each_member's_sign": {"agree": 4, "disagree": 1}, "on_each_pair's_order": {"agree": 9, "disagree": 0, "too_close_to_tell": 1}, "mean_difference": -13.6, "mean_absolute_difference_as_percent_of_the_mean_size": 55.4, "mean_absolute_difference_in_changes_between_members_as_percent_of_their_mean_size": 13.5}, "HSE06 against r²SCAN+rVV10": {"on_each_member's_sign": {"agree": 5, "disagree": 0}, "on_each_pair's_order": {"agree": 9, "disagree": 0, "too_close_to_tell": 1}, "mean_difference": 7.26, "mean_absolute_difference_as_percent_of_the_mean_size": 29.6, "mean_absolute_difference_in_changes_between_members_as_percent_of_their_mean_size": 10.6}}}, {"quantity": "the polar phase's gap, in eV", "methods_and_checks": ["DFT, from structures that the learned potential PET-MAD proposed. Each semilocal functional has its own relaxations, and any other method is a single point on those of r²SCAN+rVV10. The gap counts a defect's level. The nearest checks against measurements follow. The HSE06 gap, against a film of Hf0.5Zr0.5O2: 6% too high on 1 value (mark 10%). This met our marks."], "members": [{"member": "in quasi-random arrangement 1", "r²SCAN+rVV10": 4.31, "r²SCAN": 4.34, "PBEsol": 3.66, "LDA": 3.67, "HSE06": 5.44}, {"member": "in quasi-random arrangement 2", "r²SCAN+rVV10": 4.11, "r²SCAN": 4.13, "PBEsol": 3.48, "LDA": 3.51, "HSE06": 5.24}, {"member": "in quasi-random arrangement 3", "r²SCAN+rVV10": 4.28, "r²SCAN": 4.32, "PBEsol": 3.65, "LDA": 3.67, "HSE06": 5.41}, {"member": "filling adjacent cation planes in turn, normal to the polar phase's b axis", "r²SCAN+rVV10": 4.42, "r²SCAN": 4.43, "PBEsol": 3.86, "LDA": 3.88, "HSE06": 5.55}, {"member": "filling adjacent cation planes in turn, normal to the polar phase's c axis", "r²SCAN+rVV10": 4.29, "r²SCAN": 4.32, "PBEsol": 3.72, "LDA": 3.73, "HSE06": 5.43}], "agreement": {"margin": 0.03, "all methods": {"on_each_member's_sign": {"agree": 5, "disagree": 0}, "on_each_pair's_order": {"agree": 7, "disagree": 0, "too_close_to_tell": 3}}, "r²SCAN against r²SCAN+rVV10": {"on_each_member's_sign": {"agree": 5, "disagree": 0}, "on_each_pair's_order": {"agree": 7, "disagree": 0, "too_close_to_tell": 3}, "mean_difference": 0.026, "mean_absolute_difference_as_percent_of_the_mean_size": 0.6, "mean_absolute_difference_in_changes_between_members_as_percent_of_their_mean_size": 10.8}, "PBEsol against r²SCAN+rVV10": {"on_each_member's_sign": {"agree": 5, "disagree": 0}, "on_each_pair's_order": {"agree": 7, "disagree": 0, "too_close_to_tell": 3}, "mean_difference": -0.608, "mean_absolute_difference_as_percent_of_the_mean_size": 14.2, "mean_absolute_difference_in_changes_between_members_as_percent_of_their_mean_size": 36.9}, "LDA against r²SCAN+rVV10": {"on_each_member's_sign": {"agree": 5, "disagree": 0}, "on_each_pair's_order": {"agree": 7, "disagree": 0, "too_close_to_tell": 3}, "mean_difference": -0.59, "mean_absolute_difference_as_percent_of_the_mean_size": 13.8, "mean_absolute_difference_in_changes_between_members_as_percent_of_their_mean_size": 38.5}, "HSE06 against r²SCAN+rVV10": {"on_each_member's_sign": {"agree": 5, "disagree": 0}, "on_each_pair's_order": {"agree": 7, "disagree": 0, "too_close_to_tell": 3}, "mean_difference": 1.13, "mean_absolute_difference_as_percent_of_the_mean_size": 26.4, "mean_absolute_difference_in_changes_between_members_as_percent_of_their_mean_size": 3.1}}}, {"quantity": "the barrier to uniform reversal by the tetragonal structure, in meV per formula unit", "methods_and_checks": ["DFT, from structures that the learned potential PET-MAD proposed. Each semilocal functional has its own relaxations, and any other method is a single point on those of r²SCAN+rVV10. A barrier is its top over the starting state, so it leaves out the larger climb from any lower structure on the way. Barriers have no measured values. The nearest checks against measurements follow, for r²SCAN+rVV10. The steepest slope of a uniform reversal's energy against its polarisation, on the route where it's least, against the coercive fields along c of (111) HfO2 films with Ce, Y or Zr: 7.7 times as large on 5 values (mark 50%). This missed our marks. Films switch by nuclei and moving walls."], "members": [{"member": "in quasi-random arrangement 1", "note": "Its own record lists a doubt. In r²SCAN+rVV10 the band by the tetragonal structure passes through a structure 20 meV per formula unit below both polar states. The barrier that is given counts from the start, and the climb out of that structure is larger.", "r²SCAN+rVV10": 19.2, "r²SCAN": 17.3, "PBEsol": 20.8, "LDA": 22.0, "HSE06": 16.9}, {"member": "in quasi-random arrangement 2", "r²SCAN": 27.5, "PBEsol": 26.9, "LDA": 24.8, "HSE06": 29.8}, {"member": "in quasi-random arrangement 3", "note": "Its own record lists a doubt. In r²SCAN+rVV10 the band by the tetragonal structure passes through a structure 26 meV per formula unit below both polar states. The barrier that is given counts from the start, and the climb out of that structure is larger.", "r²SCAN+rVV10": 10.7, "r²SCAN": 9.0, "PBEsol": 12.9, "LDA": 12.8, "HSE06": 8.6}, {"member": "filling adjacent cation planes in turn, normal to the polar phase's b axis", "note": "Its own record lists a doubt. In r²SCAN+rVV10 the band by the tetragonal structure passes through a structure 45 meV per formula unit below both polar states. The barrier that is given counts from the start, and the climb out of that structure is larger.", "r²SCAN+rVV10": 2.1, "r²SCAN": 1.1, "PBEsol": 4.4, "LDA": 3.9, "HSE06": 1.7}, {"member": "filling adjacent cation planes in turn, normal to the polar phase's c axis", "note": "Its own record lists a doubt. In r²SCAN+rVV10 the band by the tetragonal structure passes through a structure 28 meV per formula unit below both polar states. The barrier that is given counts from the start, and the climb out of that structure is larger.", "r²SCAN+rVV10": 4.5, "r²SCAN": 3.8, "PBEsol": 8.1, "LDA": 7.0, "HSE06": 4.4}]}, {"quantity": "the barrier to uniform reversal across the cation planes, in meV per formula unit", "methods_and_checks": ["DFT, from structures that the learned potential PET-MAD proposed. Each semilocal functional has its own relaxations, and any other method is a single point on those of r²SCAN+rVV10. A barrier is its top over the starting state, so it leaves out the larger climb from any lower structure on the way. Barriers have no measured values. The nearest checks against measurements follow, for r²SCAN+rVV10. The steepest slope of a uniform reversal's energy against its polarisation, on the route where it's least, against the coercive fields along c of (111) HfO2 films with Ce, Y or Zr: 7.7 times as large on 5 values (mark 50%). This missed our marks. Films switch by nuclei and moving walls."], "members": [{"member": "in quasi-random arrangement 1", "r²SCAN+rVV10": 143.3, "r²SCAN": 160.8, "PBEsol": 143.2, "LDA": 134.9, "HSE06": 183.6}, {"member": "in quasi-random arrangement 2", "r²SCAN+rVV10": 130.8, "r²SCAN": 147.6, "PBEsol": 132.4, "LDA": 124.2, "HSE06": 169.4}, {"member": "in quasi-random arrangement 3", "r²SCAN+rVV10": 131.4, "r²SCAN": 148.7, "PBEsol": 133.5, "LDA": 125.2, "HSE06": 171.3}, {"member": "filling adjacent cation planes in turn, normal to the polar phase's b axis", "r²SCAN+rVV10": 180.3, "r²SCAN": 197.1, "PBEsol": 178.1, "LDA": 173.1, "HSE06": 221.0}, {"member": "filling adjacent cation planes in turn, normal to the polar phase's c axis", "r²SCAN+rVV10": 147.0, "r²SCAN": 163.9, "PBEsol": 146.7, "LDA": 138.4, "HSE06": 189.1}], "agreement": {"margin": 2.0, "all methods": {"on_each_member's_sign": {"agree": 5, "disagree": 0}, "on_each_pair's_order": {"agree": 9, "disagree": 0, "too_close_to_tell": 1}}, "r²SCAN against r²SCAN+rVV10": {"on_each_member's_sign": {"agree": 5, "disagree": 0}, "on_each_pair's_order": {"agree": 9, "disagree": 0, "too_close_to_tell": 1}, "mean_difference": 17.1, "mean_absolute_difference_as_percent_of_the_mean_size": 11.6, "mean_absolute_difference_in_changes_between_members_as_percent_of_their_mean_size": 1.7}, "PBEsol against r²SCAN+rVV10": {"on_each_member's_sign": {"agree": 5, "disagree": 0}, "on_each_pair's_order": {"agree": 9, "disagree": 0, "too_close_to_tell": 1}, "mean_difference": 0.22, "mean_absolute_difference_as_percent_of_the_mean_size": 0.9, "mean_absolute_difference_in_changes_between_members_as_percent_of_their_mean_size": 9.2}, "LDA against r²SCAN+rVV10": {"on_each_member's_sign": {"agree": 5, "disagree": 0}, "on_each_pair's_order": {"agree": 9, "disagree": 0, "too_close_to_tell": 1}, "mean_difference": -7.4, "mean_absolute_difference_as_percent_of_the_mean_size": 5.0, "mean_absolute_difference_in_changes_between_members_as_percent_of_their_mean_size": 5.8}, "HSE06 against r²SCAN+rVV10": {"on_each_member's_sign": {"agree": 5, "disagree": 0}, "on_each_pair's_order": {"agree": 9, "disagree": 0, "too_close_to_tell": 1}, "mean_difference": 40.3, "mean_absolute_difference_as_percent_of_the_mean_size": 27.5, "mean_absolute_difference_in_changes_between_members_as_percent_of_their_mean_size": 6.8}}}, {"quantity": "the barrier on the lowest free path found, in meV per formula unit", "methods_and_checks": ["DFT, from structures that the learned potential PET-MAD proposed. Each semilocal functional has its own relaxations, and any other method is a single point on those of r²SCAN+rVV10. A barrier is its top over the starting state, so it leaves out the larger climb from any lower structure on the way. On a free path the rows of atoms needn't reverse in step, so its barrier depends on the cell's size. The main method is r²SCAN+rVV10. The other methods have only the saddle that is highest in the main one. Barriers have no measured values. The nearest checks against measurements follow, for r²SCAN+rVV10. The steepest slope of a uniform reversal's energy against its polarisation, on the route where it's least, against the coercive fields along c of (111) HfO2 films with Ce, Y or Zr: 7.7 times as large on 5 values (mark 50%). This missed our marks. Films switch by nuclei and moving walls."], "members": [{"member": "in quasi-random arrangement 1", "note": "Its own record lists a doubt. In PET-MAD the free path passes through a structure 14 meV per formula unit below both polar states. The barrier that is given counts from the start, and the climb out of that structure is larger.", "r²SCAN+rVV10": 4.8, "r²SCAN": 4.6, "PBEsol": 7.7, "LDA": 5.5, "HSE06": 4.7}, {"member": "in quasi-random arrangement 2", "r²SCAN+rVV10": 15.6, "r²SCAN": 15.2, "PBEsol": 17.5, "LDA": 15.4, "HSE06": 15.2}, {"member": "in quasi-random arrangement 3", "note": "Its own record lists a doubt. In PET-MAD the free path passes through a structure 19 meV per formula unit below both polar states. The barrier that is given counts from the start, and the climb out of that structure is larger. On the free path HSE06 has only a point at the r²SCAN+rVV10 top, and is much lower there. Its own top may lie elsewhere on that path and be higher.", "r²SCAN+rVV10": 6.2, "r²SCAN": 4.8, "PBEsol": 8.7, "LDA": 8.3, "HSE06": 3.8}, {"member": "filling adjacent cation planes in turn, normal to the polar phase's b axis", "note": "Its own record lists a doubt. In PET-MAD the free path passes through a structure 35 meV per formula unit below both polar states. The barrier that is given counts from the start, and the climb out of that structure is larger. The structure found as the free path's top lies no higher than an end of its path in r²SCAN (0.0 meV per formula unit) and HSE06 (-0.3 meV per formula unit), so it's no top there, and isn't given as a barrier.", "r²SCAN+rVV10": 0.2, "PBEsol": 1.1, "LDA": 1.0}, {"member": "filling adjacent cation planes in turn, normal to the polar phase's c axis", "r²SCAN+rVV10": 2.3, "r²SCAN": 1.6, "PBEsol": 4.6, "LDA": 4.0, "HSE06": 1.5}], "agreement": {"margin": 2.0, "all methods": {"on_each_member's_sign": {"agree": 3, "disagree": 0, "too_close_to_tell": 2}, "on_each_pair's_order": {"agree": 8, "disagree": 0, "too_close_to_tell": 2}}, "PBEsol against r²SCAN+rVV10": {"on_each_member's_sign": {"agree": 4, "disagree": 0, "too_close_to_tell": 1}, "on_each_pair's_order": {"agree": 9, "disagree": 0, "too_close_to_tell": 1}, "mean_difference": 2.1, "mean_absolute_difference_as_percent_of_the_mean_size": 36.1, "mean_absolute_difference_in_changes_between_members_as_percent_of_their_mean_size": 13.3}, "LDA against r²SCAN+rVV10": {"on_each_member's_sign": {"agree": 4, "disagree": 0, "too_close_to_tell": 1}, "on_each_pair's_order": {"agree": 8, "disagree": 0, "too_close_to_tell": 2}, "mean_difference": 1.02, "mean_absolute_difference_as_percent_of_the_mean_size": 18.9, "mean_absolute_difference_in_changes_between_members_as_percent_of_their_mean_size": 16.1}, "r²SCAN against r²SCAN+rVV10": {"on_each_member's_sign": {"agree": 3, "disagree": 0, "too_close_to_tell": 1}, "on_each_pair's_order": {"agree": 5, "disagree": 0, "too_close_to_tell": 1}, "mean_difference": -0.675, "mean_absolute_difference_as_percent_of_the_mean_size": 9.3, "mean_absolute_difference_in_changes_between_members_as_percent_of_their_mean_size": 9.4}, "HSE06 against r²SCAN+rVV10": {"on_each_member's_sign": {"agree": 3, "disagree": 0, "too_close_to_tell": 1}, "on_each_pair's_order": {"agree": 5, "disagree": 0, "too_close_to_tell": 1}, "mean_difference": -0.925, "mean_absolute_difference_as_percent_of_the_mean_size": 12.8, "mean_absolute_difference_in_changes_between_members_as_percent_of_their_mean_size": 17.7}}}, {"quantity": "the polarisation that reverses by the tetragonal structure, in μC/cm²", "methods_and_checks": ["DFT, from structures that the learned potential PET-MAD proposed. Each semilocal functional has its own relaxations, and any other method is a single point on those of r²SCAN+rVV10. The nearest checks against measurements follow, for r²SCAN+rVV10. The polarisation by the tetragonal route, against spontaneous ones inferred from Y-doped HfO2 films: 12% off on 3 values (mark 20%). This met our marks. That polarisation, against √3 times the remanent one of (111) HfO2 films with Ce, Y or Zr: 2.1 times as large on 5 values (mark 20%); the changes are 46% off; 2 of 2 go the right way. This missed our marks. A remanent value counts only the part of a film that is polar and switches."], "members": [{"member": "in quasi-random arrangement 1", "r²SCAN+rVV10": 43.6, "r²SCAN": 40.7, "PBEsol": 45.3, "LDA": 48.0}, {"member": "in quasi-random arrangement 2", "r²SCAN+rVV10": 44.0, "r²SCAN": 41.2, "PBEsol": 45.3, "LDA": 48.2}, {"member": "in quasi-random arrangement 3", "r²SCAN+rVV10": 44.7, "r²SCAN": 42.1, "PBEsol": 46.0, "LDA": 48.5}, {"member": "filling adjacent cation planes in turn, normal to the polar phase's b axis", "r²SCAN+rVV10": 42.1, "r²SCAN": 39.3, "PBEsol": 44.2, "LDA": 46.4}, {"member": "filling adjacent cation planes in turn, normal to the polar phase's c axis", "r²SCAN+rVV10": 41.7, "r²SCAN": 38.9, "PBEsol": 44.7, "LDA": 47.2}], "agreement": {"margin": 0.3, "all methods": {"on_each_member's_sign": {"agree": 5, "disagree": 0}, "on_each_pair's_order": {"agree": 7, "disagree": 1, "too_close_to_tell": 2}}, "r²SCAN against r²SCAN+rVV10": {"on_each_member's_sign": {"agree": 5, "disagree": 0}, "on_each_pair's_order": {"agree": 10, "disagree": 0}, "mean_difference": -2.78, "mean_absolute_difference_as_percent_of_the_mean_size": 6.4, "mean_absolute_difference_in_changes_between_members_as_percent_of_their_mean_size": 7.6}, "PBEsol against r²SCAN+rVV10": {"on_each_member's_sign": {"agree": 5, "disagree": 0}, "on_each_pair's_order": {"agree": 8, "disagree": 1, "too_close_to_tell": 1}, "mean_difference": 1.88, "mean_absolute_difference_as_percent_of_the_mean_size": 4.3, "mean_absolute_difference_in_changes_between_members_as_percent_of_their_mean_size": 53.2}, "LDA against r²SCAN+rVV10": {"on_each_member's_sign": {"agree": 5, "disagree": 0}, "on_each_pair's_order": {"agree": 7, "disagree": 1, "too_close_to_tell": 2}, "mean_difference": 4.44, "mean_absolute_difference_as_percent_of_the_mean_size": 10.3, "mean_absolute_difference_in_changes_between_members_as_percent_of_their_mean_size": 45.6}}}, {"quantity": "the polarisation that reverses across the cation planes, in μC/cm²", "methods_and_checks": ["DFT, from structures that the learned potential PET-MAD proposed. Each semilocal functional has its own relaxations, and any other method is a single point on those of r²SCAN+rVV10. The nearest checks against measurements follow, for r²SCAN+rVV10. The polarisation by the tetragonal route, against spontaneous ones inferred from Y-doped HfO2 films: 12% off on 3 values (mark 20%). This met our marks. That polarisation, against √3 times the remanent one of (111) HfO2 films with Ce, Y or Zr: 2.1 times as large on 5 values (mark 20%); the changes are 46% off; 2 of 2 go the right way. This missed our marks. A remanent value counts only the part of a film that is polar and switches."], "members": [{"member": "in quasi-random arrangement 1", "r²SCAN+rVV10": 77.0, "r²SCAN": 79.0, "PBEsol": 75.8, "LDA": 75.2}, {"member": "in quasi-random arrangement 2", "r²SCAN+rVV10": 76.3, "r²SCAN": 78.3, "PBEsol": 75.5, "LDA": 74.6}, {"member": "in quasi-random arrangement 3", "r²SCAN+rVV10": 76.4, "r²SCAN": 78.6, "PBEsol": 75.3, "LDA": 74.7}, {"member": "filling adjacent cation planes in turn, normal to the polar phase's b axis", "r²SCAN+rVV10": 75.9, "r²SCAN": 77.5, "PBEsol": 75.0, "LDA": 74.9}, {"member": "filling adjacent cation planes in turn, normal to the polar phase's c axis", "r²SCAN+rVV10": 78.1, "r²SCAN": 80.1, "PBEsol": 75.9, "LDA": 75.3}], "agreement": {"margin": 0.3, "all methods": {"on_each_member's_sign": {"agree": 5, "disagree": 0}, "on_each_pair's_order": {"agree": 4, "disagree": 0, "too_close_to_tell": 6}}, "r²SCAN against r²SCAN+rVV10": {"on_each_member's_sign": {"agree": 5, "disagree": 0}, "on_each_pair's_order": {"agree": 9, "disagree": 0, "too_close_to_tell": 1}, "mean_difference": 1.96, "mean_absolute_difference_as_percent_of_the_mean_size": 2.6, "mean_absolute_difference_in_changes_between_members_as_percent_of_their_mean_size": 23.5}, "PBEsol against r²SCAN+rVV10": {"on_each_member's_sign": {"agree": 5, "disagree": 0}, "on_each_pair's_order": {"agree": 6, "disagree": 0, "too_close_to_tell": 4}, "mean_difference": -1.24, "mean_absolute_difference_as_percent_of_the_mean_size": 1.6, "mean_absolute_difference_in_changes_between_members_as_percent_of_their_mean_size": 60.8}, "LDA against r²SCAN+rVV10": {"on_each_member's_sign": {"agree": 5, "disagree": 0}, "on_each_pair's_order": {"agree": 5, "disagree": 0, "too_close_to_tell": 5}, "mean_difference": -1.8, "mean_absolute_difference_as_percent_of_the_mean_size": 2.3, "mean_absolute_difference_in_changes_between_members_as_percent_of_their_mean_size": 72.5}}}]}